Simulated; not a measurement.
{"formula": "SbTeAt", "space_group": "P3m1", "property": "relaxed structure and formation energy", "method": {"name": "r²SCAN+rVV10", "program": "our DFT code", "known_error": "On layered crystals in our tests, it missed measured formation enthalpies by 0.08 eV per atom and volumes by 1.9% on average."}, "notes": ["A learned potential took the relaxation's first steps, and DFT finished it. No distortion of lower symmetry was looked for, except any that an order of spins or orbitals brings, so the crystal may be unstable against one.", "The values with spin–orbit coupling rest on a further run, with no atom moved. All the others leave it out. In our tests on six compounds, our DFT code and VASP differed by 0.01 eV per atom on average in the coupling's effect on the formation energy.", "The hull is built from a list of measured and predicted phases of these elements, in the same method. Most of those were relaxed by a learned potential and then loosely by DFT, which in a few left the potential's cell as it was.", "Nearly all the compounds of At from which the hull is built are copies of like elements' compounds, so a missing competing phase is likelier than usual.", "Spin–orbit coupling, left out unless a result names it, is strong in At. In our r²SCAN tests it raised four astatides' formation energies by 0.2 eV per At atom, lowered KAtF₄'s by as much, and narrowed the astatides' gaps by up to 0.9 eV.", "Astatine has no stable isotope, so this crystal is radioactive.", "Its two gaps alone don't show whether spin–orbit coupling has inverted the bands.", "Without spin–orbit coupling, a narrow gap in r²SCAN+rVV10 of a compound of Sb, Te, Hg or Tl can be too wide as well as too narrow.", "With spin–orbit coupling a gap in r²SCAN+rVV10 is usually too narrow, unless the bands are inverted, so it needn't be nearer the real one than the gap without."], "structure": {"cell": {"a": 4.299, "c": 7.007}, "sites": [["Sb", "1a", 0, 0, 0], ["Te", "1b", "1/3", "2/3", 0.2365], ["At", "1c", "2/3", "1/3", 0.6934]], "relaxed_in": "r²SCAN+rVV10", "before_relaxation": {"source": "a guess, made by putting other elements into another crystal's structure, with its cell estimated from like compounds, by learned potentials and a fit to DFT's volumes", "space_group": "P3m1", "cell": {"a": 4.318, "c": 7.284}, "sites": [["Sb", "1a", 0, 0, 0], ["Te", "1b", "1/3", "2/3", 0.2342], ["At", "1c", "2/3", "1/3", 0.6939]]}}, "values": {"formation_energy_eV_per_atom": -0.195, "energy_above_hull_meV_per_atom": 0, "band_gap_eV": 0.85, "gap_is_direct": false, "least_direct_gap_eV": 0.89, "density_g_per_cm3": 6.8, "volume_Å3_per_atom": 37.39, "magnetic_order": "none", "formation_energy_with_spin_orbit_eV_per_atom": -0.16, "band_gap_with_spin_orbit_eV": 0.24, "least_direct_gap_with_spin_orbit_eV": 0.24, "dimensions_of_bonding": 2, "is_polar": true, "nearest_neighbours_Å": {"Sb–Te": 2.98, "Sb–At": 3.28}, "neighbours": {"Sb": "3 Te at 2.98 Å and 3 At at 3.28 Å [SbTe₃At₃ octahedron, angles 82 to 93°]", "Te": "3 Sb at 2.98 Å", "At": "3 Sb at 3.28 Å"}, "lowest_mixture_of_other_formulas": [{"formula": "Sb3TeAt7", "space_group": "P3m1", "share_of_atoms": 0.524, "formation_energy_eV_per_atom": -0.211, "structure_is_by_analogy": true}, {"formula": "Sb2Te3", "space_group": "R-3m", "share_of_atoms": 0.476, "formation_energy_eV_per_atom": -0.128, "structure_is_from": "the Materials Project"}], "energy_above_that_mixture_meV_per_atom": -23}, "notes_on_the_results": {"notes": ["Through its 3 Te, Sb shares corners with 6 Sb (Sb–Te–Sb 92°). That count leaves out At.", "The strongest bonds, judged by their lengths, form layers, and the shortest contact between those is Te–At at 4.05 Å.", "The formation energy is relative to rhombohedral Sb, trigonal Te and solid At₂ (a calculated form, as the solid has never been made).", "Another structure of this formula, one built by analogy with a form of SbTeI, in space group C2/m, whose strongest bonds, judged by their lengths, form chains, is level with the crystal, and has nearly the same volume.", "The relaxed crystal is itself among the listed phases, one built by analogy with a form of BiTeI.", "No moments survive from a start with parallel spins.", "The band gap is indirect, from a point near k = (0.03, 0.03, 0.5) to A. At their nearest, the two edges' k-points lie 0.09 Å⁻¹ apart. The least direct gap lies at a point near k = (0.01, 0.01, 0.5). Here k is in the reciprocal axes of the conventional cell."]}, "run_times": {"relaxation_and_ground_state": ["The learned potential PET-MAD, first guess at the structure, which DFT may not use (3 atoms): 14 s on 4 vCPUs (AMD EPYC).", "Our DFT code, r²SCAN+rVV10 single point, 2 runs (3 atoms): 14 s (144 k-points) and 29 s (108 k-points, spin-polarised) on 4 vCPUs (Intel Xeon).", "Our DFT code, r²SCAN+rVV10 relaxation, 2 runs (3 atoms): 2.5 min (450 k-points, 9 steps) and 2.7 min (196 k-points, 16 steps) on 4 vCPUs (Intel Xeon).", "Our DFT code, r²SCAN+rVV10 single point with band energies, 4 runs (3 atoms, 243 k-points): from 19 s (bands at 29 k-points) to 36 s (bands at 141 k-points) on 4 vCPUs (Intel Xeon), summing to 95 s.", "Our DFT code, r²SCAN+rVV10+SOC single point with band energies (3 atoms, 144 k-points, bands at 11 k-points): 57 s on 4 vCPUs (Intel Xeon).", "Our DFT code, r²SCAN+rVV10+SOC single point with band energies (3 atoms, 144 k-points, with a search for the band edges over many further k-points): 63 s on 16 vCPUs (Intel Xeon).", "Together these used 52 vCPU-minutes."]}}